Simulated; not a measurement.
{"material": "amorphous SiO₂/largely crystalline HfO₂ with an oxide layer of 50% Mo and 50% Ti", "family": "dipole layers between amorphous silica and largely crystalline hafnia", "design": {"dopant": "Mo", "codopant": "Ti", "share": 50}, "added_cations_1e14_per_cm2": {"Mo": 3.63, "Ti": 3.63}, "method": "Learned potentials made this structure. NEP89 quenched the two films, and PET-MAD relaxed them, and then, with every mass set to 25 u, melted the middle of the stack at 5000 K, held it at 3200 K for 4.5 ps, cooled it to 1400 K in 9 ps and then to 100 K, and relaxed it. r²SCAN at 500 eV (PAW, Γ point, dipole correction) then relaxed it for up to 12 steps, towards 0.12 eV/Å. Atoms tagged 0 stayed where the potentials put them, and those tagged 2 moved as one body. The undoped stacks' and crystalline oxides' values were calculated beforehand in the DFT code, with the same PAW files. A threshold shift is the vacuum step of a blank, which is the same stack with a layer of HfO₂, less this stack's.", "check_against_measurements": "This method missed its check: for six elements, differences between mean shifts were 0.32 V off, where 0.25 was allowed and predicting no change gives 0.44. That supports a large change's direction, and not its size. The other quantities are unchecked. No measured shift was compared for Mo. Measured with Ti alone, in other stacks: about +0.25 V for 1 nm of its oxide (Maeng et al., Applied Physics Letters 96, 082905, 2010).", "limits": "There is no silicon channel, gate metal or fixed charge, and the layer was put at the interface by hand. The potentials have no explicit long-range electrostatics. PET-MAD's energies favour large dipoles more than r²SCAN's do, so it probably exaggerates differences between layers. The slab's free faces can set its gap. The melt's height is fixed by an assumed volume for each oxide, which the added thickness mostly repeats.", "note": "This is one small glass. Its step scatters from glass to glass by 0.6 to 1.2 V, depending on the layer, so only the mean of many is a prediction. A state's shares are as the DFT code divides it among the atoms, and another division would give other shares.", "zero_of_the_shifts": "The blank only adds HfO₂ to HfO₂, which should shift nothing, yet its vacuum step lies 0.26 ± 0.05 V from that of the stack with no layer, for an unknown cause. So the zero of these shifts is unsure by about that much, and those from the blank were mostly more negative than the measured ones.", "threshold_shift_of_all_cells_V": {"mean": -0.268, "standard_error": 0.067, "cells": 127, "mean_from_the_stack_with_no_layer": -0.002}, "r2SCAN": {"vacuum_step_hafnia_less_silica_eV": -2.082, "slab_gap_eV": 1.985, "highest_filled_state_shares": {"O": 0.95, "Si": 0.0, "Hf": 0.04, "Mo": 0.0, "Ti": 0.0}, "lowest_empty_state_shares": {"O": 0.35, "Si": 0.0, "Hf": 0.01, "Mo": 0.59, "Ti": 0.04}, "threshold_shift_V": 0.137, "largest_force_left_eV_per_angstrom": 0.408, "dopants": {"Mo": {"effective_coordination_number": 4.36, "oxygen_bond_angstrom": 1.806, "share_of_its_oxygens_on_Si": 0.06, "share_of_its_oxygens_on_Hf": 0.53}, "Ti": {"effective_coordination_number": 4.25, "oxygen_bond_angstrom": 1.842, "share_of_its_oxygens_on_Si": 0.16, "share_of_its_oxygens_on_Hf": 0.53}}, "Si_O_Si_bridges": 45, "oxygens_on_one_Si": 6, "O_O_bonds": 0}, "structure_from_the_learned_potentials": {"cell_angstrom": [10.5, 10.5, 30.0], "elements": "O O O O O Si Si O Si Si Si Si O O O O O O Si O O O Si O Si Si O Si Si O O O O O O Si O O O O Si O O O O Si Si Si O O O Si Si Si O O O O O O O Si O O O Si O O Si Si O O Hf Hf O Hf Hf O Hf O O O O O Hf O O O O Hf O O Hf Hf Hf Hf Hf O Hf O O Hf Hf O O O O O O O O Hf O O Hf O Hf O O O O O Hf O O Hf O O O O O Hf O O O O Hf O Hf O O O Hf O O O Mo O O Ti O O Ti O O O O O O O Mo O Ti O Mo O Mo Ti O O O O", "tags": "1110001010101101001111000100110001011100111010110101001111011100011100002121211222111211111221211111222121112222222222212111111221222111211212221111111111111111111111111111", "positions_angstrom": [[7.724, 0.29, 10.39], [1.282, 7.797, 9.841], [2.85, 3.978, 17.159], [3.056, 2.138, 5.324], [9.836, 2.84, 7.617], [6.588, 8.017, 8.573], [9.874, 4.636, 12.018], [6.633, 6.939, 7.369], [2.762, 8.219, 9.324], [5.746, 5.693, 6.881], [7.019, 4.256, 12.808], [9.728, 3.36, 6.062], [9.698, 9.531, 10.476], [3.257, 9.399, 12.489], [7.892, 8.933, 8.419], [4.256, 1.317, 11.875], [4.562, 0.267, 6.491], [6.863, 2.815, 7.557], [6.661, 7.019, 11.573], [5.903, 5.981, 16.62], [6.167, 2.93, 12.452], [6.582, 7.207, 9.971], [1.737, 2.535, 6.158], [1.404, 1.349, 7.234], [3.181, 6.99, 6.737], [0.888, 6.214, 10.013], [0.522, 5.616, 8.566], [4.098, 9.515, 7.358], [0.462, 1.884, 11.319], [5.676, 8.146, 12.234], [2.936, 9.624, 8.509], [5.341, 8.984, 8.247], [10.031, 4.957, 6.187], [2.856, 0.606, 14.182], [1.696, 6.51, 6.336], [3.043, 0.505, 12.593], [3.888, 8.17, 10.432], [3.594, 6.669, 12.532], [3.284, 7.019, 8.371], [5.412, 4.876, 8.243], [8.406, 8.141, 13.475], [0.515, 1.735, 9.715], [8.366, 4.099, 11.905], [1.871, 3.975, 6.926], [7.164, 4.364, 14.42], [6.883, 3.196, 5.962], [3.024, 5.245, 12.008], [4.936, 2.724, 11.44], [3.531, 8.483, 6.235], [3.935, 3.976, 11.676], [0.426, 2.668, 5.202], [4.082, 8.122, 12.003], [5.512, 3.273, 8.357], [0.095, 1.511, 8.189], [10.163, 5.872, 10.999], [9.998, 5.089, 13.548], [2.179, 5.494, 10.672], [0.44, 3.452, 11.686], [6.562, 4.777, 5.832], [8.468, 9.692, 12.973], [9.628, 1.265, 11.991], [8.694, 10.029, 9.252], [9.449, 0.382, 8.091], [4.343, 6.039, 6.157], [8.344, 2.953, 5.354], [8.837, 10.428, 11.585], [5.425, 2.764, 9.888], [6.253, 5.553, 12.133], [0.892, 5.282, 7.027], [4.426, 1.811, 6.115], [4.299, 2.592, 7.538], [5.72, 2.302, 5.267], [7.358, 1.957, 24.368], [0.114, 2.933, 20.512], [2.105, 0.813, 24.788], [0.64, 8.247, 20.605], [3.857, 1.964, 24.368], [3.534, 9.626, 18.864], [7.372, 0.467, 20.494], [2.102, 6.067, 24.796], [0.354, 3.217, 22.789], [9.105, 8.507, 24.737], [7.329, 5.782, 20.299], [0.441, 6.983, 18.796], [3.936, 2.872, 20.622], [5.609, 0.813, 24.791], [8.696, 2.042, 20.448], [1.914, 9.025, 16.634], [3.917, 1.75, 18.907], [7.263, 3.719, 20.513], [2.424, 1.058, 17.038], [0.352, 5.742, 22.981], [3.852, 7.217, 24.365], [2.113, 0.529, 19.015], [9.105, 9.874, 23.259], [7.317, 4.303, 16.456], [7.431, 7.691, 20.728], [5.37, 4.47, 21.247], [9.248, 5.636, 19.321], [2.452, 7.322, 20.67], [9.102, 6.065, 24.798], [0.354, 1.96, 24.368], [5.606, 9.878, 23.263], [4.89, 0.839, 16.336], [5.604, 6.069, 24.795], [2.092, 9.811, 21.117], [7.134, 7.839, 14.444], [2.502, 4.481, 21.136], [7.357, 0.492, 22.97], [5.604, 3.255, 24.743], [9.105, 3.252, 24.751], [2.104, 9.881, 23.259], [2.101, 8.508, 24.731], [0.354, 8.468, 22.778], [7.355, 7.214, 24.368], [0.354, 0.495, 22.973], [9.104, 4.624, 23.276], [7.364, 3.215, 22.789], [5.601, 8.509, 24.737], [3.821, 6.573, 18.41], [3.855, 8.469, 22.779], [3.556, 5.722, 15.667], [3.389, 10.164, 15.765], [6.909, 9.254, 19.443], [0.22, 1.71, 18.633], [3.97, 8.94, 20.614], [8.154, 7.311, 12.104], [7.359, 8.464, 22.781], [3.854, 5.741, 22.982], [6.006, 2.089, 20.48], [3.858, 0.495, 22.975], [5.604, 4.629, 23.273], [2.106, 3.254, 24.743], [2.002, 1.964, 20.528], [9.184, 4.403, 21.153], [0.222, 4.298, 19.179], [0.353, 7.216, 24.365], [9.45, 7.113, 20.844], [3.863, 5.865, 20.498], [9.103, 0.808, 24.789], [8.868, 9.731, 21.149], [7.356, 5.741, 22.982], [2.102, 4.628, 23.272], [3.856, 3.217, 22.786], [6.357, 8.78, 16.827], [4.319, 8.493, 15.116], [0.585, 8.097, 17.32], [5.425, 3.566, 17.008], [9.684, 7.605, 14.28], [5.786, 7.633, 15.587], [0.735, 4.146, 15.557], [1.715, 1.067, 11.889], [10.036, 5.97, 15.102], [2.213, 4.812, 13.372], [4.276, 4.33, 19.168], [10.231, 0.566, 16.12], [3.362, 2.868, 15.04], [8.826, 5.632, 16.371], [5.567, 10.054, 21.24], [0.677, 9.443, 18.925], [4.276, 5.185, 17.397], [5.27, 7.343, 20.728], [4.005, 2.163, 17.12], [0.905, 6.712, 16.194], [2.421, 4.303, 15.135], [8.181, 7.332, 18.584], [9.465, 1.417, 17.334], [7.784, 8.897, 17.855], [9.516, 8.703, 16.829], [8.242, 0.35, 18.18], [7.856, 4.137, 18.561], [8.56, 2.661, 16.436]]}, "structure_after_r2SCAN": {"cell_angstrom": [10.5, 10.5, 30.0], "elements": "O O O O O Si Si O Si Si Si Si O O O O O O Si O O O Si O Si Si O Si Si O O O O O O Si O O O O Si O O O O Si Si Si O O O Si Si Si O O O O O O O Si O O O Si O O Si Si O O Hf Hf O Hf Hf O Hf O O O O O Hf O O O O Hf O O Hf Hf Hf Hf Hf O Hf O O Hf Hf O O O O O O O O Hf O O Hf O Hf O O O O O Hf O O Hf O O O O O Hf O O O O Hf O Hf O O O Hf O O O Mo O O Ti O O Ti O O O O O O O Mo O Ti O Mo O Mo Ti O O O O", "tags": "1110001010101101001111000100110001011100111010110101001111011100011100002121211222111211111221211111222121112222222222212111111221222111211212221111111111111111111111111111", "positions_angstrom": [[7.667, 0.443, 10.266], [1.178, 7.873, 9.712], [3.116, 4.791, 17.412], [3.056, 2.138, 5.324], [9.836, 2.84, 7.617], [6.588, 8.017, 8.573], [9.94, 4.864, 12.115], [6.633, 6.939, 7.369], [2.705, 8.231, 9.296], [5.746, 5.693, 6.881], [7.021, 4.535, 13.021], [9.728, 3.36, 6.062], [9.635, 9.688, 10.512], [3.351, 9.712, 12.568], [7.892, 8.933, 8.419], [4.212, 1.671, 11.901], [4.562, 0.267, 6.491], [6.863, 2.815, 7.557], [6.676, 7.246, 11.608], [6.131, 6.811, 16.834], [6.147, 3.249, 12.547], [6.553, 7.255, 9.996], [1.737, 2.535, 6.158], [1.404, 1.349, 7.234], [3.181, 6.99, 6.737], [0.798, 6.305, 9.992], [0.522, 5.616, 8.566], [4.098, 9.515, 7.358], [0.468, 2.073, 11.309], [5.672, 8.406, 12.167], [2.936, 9.624, 8.509], [5.341, 8.984, 8.247], [10.031, 4.957, 6.187], [3.047, 1.042, 14.263], [1.696, 6.51, 6.336], [3.075, 0.816, 12.67], [3.728, 8.278, 10.492], [3.586, 6.945, 12.619], [3.284, 7.019, 8.371], [5.412, 4.876, 8.243], [8.426, 8.529, 13.389], [0.56, 1.822, 9.709], [8.446, 4.319, 12.284], [1.871, 3.975, 6.926], [7.098, 4.695, 14.631], [6.883, 3.196, 5.962], [3.092, 5.511, 12.026], [4.984, 3.018, 11.45], [3.531, 8.483, 6.235], [4.057, 4.352, 11.497], [0.426, 2.668, 5.202], [4.068, 8.385, 12.03], [5.512, 3.273, 8.357], [0.095, 1.511, 8.189], [10.029, 5.965, 10.916], [10.338, 5.561, 13.51], [2.071, 5.737, 10.821], [0.452, 3.64, 11.715], [6.562, 4.777, 5.832], [8.301, 10.069, 12.906], [9.561, 1.525, 11.88], [8.652, 10.071, 9.234], [9.449, 0.382, 8.091], [4.343, 6.039, 6.157], [8.344, 2.953, 5.354], [8.756, 10.7, 11.5], [5.5, 2.853, 9.918], [6.319, 5.83, 12.294], [0.892, 5.282, 7.027], [4.426, 1.811, 6.115], [4.299, 2.592, 7.538], [5.72, 2.302, 5.267], [7.781, 3.109, 24.553], [0.517, 4.021, 20.703], [2.528, 1.965, 24.972], [1.077, 9.313, 20.772], [4.28, 3.116, 24.552], [3.958, 10.629, 19.095], [7.846, 1.502, 20.489], [2.525, 7.219, 24.98], [0.777, 4.369, 22.974], [9.528, 9.659, 24.921], [7.734, 6.924, 20.39], [0.944, 7.959, 19.017], [4.347, 3.898, 20.83], [6.032, 1.965, 24.975], [9.092, 3.145, 20.567], [2.459, 9.637, 16.958], [4.253, 2.739, 19.134], [7.645, 4.805, 20.657], [2.792, 1.793, 17.28], [0.775, 6.894, 23.165], [4.275, 8.369, 24.55], [2.483, 1.504, 19.317], [9.528, 11.026, 23.443], [7.539, 5.096, 16.587], [7.765, 8.776, 21.022], [5.779, 5.572, 21.411], [9.643, 6.713, 19.5], [2.895, 8.408, 20.866], [9.525, 7.217, 24.983], [0.777, 3.112, 24.553], [6.029, 11.03, 23.447], [5.246, 1.587, 16.536], [6.027, 7.221, 24.979], [2.517, 10.909, 21.301], [7.212, 8.168, 14.401], [2.921, 5.577, 21.309], [7.78, 1.644, 23.155], [6.027, 4.407, 24.927], [9.528, 4.404, 24.935], [2.527, 11.033, 23.444], [2.524, 9.66, 24.916], [0.777, 9.62, 22.963], [7.778, 8.366, 24.552], [0.777, 1.647, 23.157], [9.527, 5.776, 23.46], [7.787, 4.367, 22.974], [6.024, 9.661, 24.922], [3.987, 7.411, 18.478], [4.278, 9.621, 22.964], [3.805, 6.356, 15.676], [3.72, 10.933, 15.967], [7.52, 10.085, 19.526], [0.681, 2.764, 18.857], [4.41, 9.99, 20.832], [8.175, 7.63, 12.065], [7.782, 9.616, 22.965], [4.277, 6.893, 23.167], [6.418, 3.143, 20.645], [4.281, 1.647, 23.159], [6.028, 5.781, 23.457], [2.529, 4.406, 24.927], [2.395, 3.05, 20.788], [9.568, 5.513, 21.334], [0.597, 5.344, 19.336], [0.776, 8.368, 24.549], [9.795, 8.305, 20.926], [4.247, 6.907, 20.59], [9.526, 1.96, 24.973], [9.266, 10.925, 21.353], [7.78, 6.893, 23.166], [2.525, 5.78, 23.456], [4.279, 4.369, 22.97], [7.105, 9.776, 16.682], [4.7, 9.253, 15.46], [0.944, 8.93, 17.455], [5.664, 4.397, 17.196], [9.831, 8.185, 14.093], [6.212, 8.457, 15.841], [1.065, 5.026, 15.759], [1.668, 1.258, 12.013], [10.297, 6.637, 14.982], [2.484, 4.937, 13.446], [4.723, 5.296, 19.335], [10.768, 1.716, 16.305], [3.588, 3.416, 15.404], [8.913, 6.393, 16.004], [6.113, 11.028, 21.368], [1.038, 10.476, 19.146], [4.49, 5.977, 17.552], [5.64, 8.37, 20.887], [4.352, 2.911, 17.291], [0.917, 7.608, 16.275], [2.73, 4.926, 15.262], [8.837, 8.141, 18.257], [9.943, 2.455, 17.546], [8.396, 9.807, 17.884], [10.081, 9.922, 16.896], [8.723, 1.339, 18.359], [8.188, 5.193, 18.699], [8.958, 3.643, 16.673]]}, "run_times": ["melt and quench of 2 cells with the learned potential PET-MAD, 64 runs (172 atoms): 2,129 to 6,232 s each on 4 vCPUs (AMD EPYC, Intel Xeon).", "r²SCAN relaxation, 128 runs (172 atoms): 163 to 1,168 s each on 16 vCPUs (AMD EPYC, Intel Xeon).", "HSE06 single point, 4 runs (172 atoms): 788 to 1,011 s each on 16 vCPUs (AMD EPYC)."]}